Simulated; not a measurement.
{"formula": "La2Ni3AlSi4", "space_group": "P-4m2", "property": "plasma frequency and Fermi velocity", "method": {"name": "r²SCAN", "program": "The DFT code and BoltzTraP2 26.3.1", "known_error": "In our tests on 28 metals, its plasma frequencies missed the measured ones by 13% in the median and were mostly too high, most of all in the magnets Fe and FeSn, at 1.7 and 2.6 times the measured."}, "notes": ["BoltzTraP2 interpolated the bands from 315 irreducible k-points. The sums over the Fermi surface are at 300 K, without spin–orbit coupling. The plasma frequency is Drude's, unscreened. All electrons are taken to have one mean free path λ, which isn't calculated. Correlations that make electrons heavier are left out."], "values": {"plasma_frequency_eV": 4.2, "rms_fermi_velocity_1e5_m_per_s": 5.27, "resistivity_times_mean_free_path_1e-16_ohm_m2": 15.9, "lowest_plasma_frequency_eV": 2.2, "highest_plasma_frequency_eV": 4.9, "resistivity_times_mean_free_path_along_best_axis_1e-16_ohm_m2": 11.9, "resistivity_times_mean_free_path_along_worst_axis_1e-16_ohm_m2": 46.9}, "structure": {"cell": {"a": 4.079, "c": 10.015}, "sites": [["La", "2g", 0, 0.5, 0.2605], ["Ni", "1a", 0, 0, 0], ["Ni", "2g", 0, 0.5, 0.6159], ["Al", "1b", 0.5, 0.5, 0], ["Si", "1c", 0.5, 0.5, 0.5], ["Si", "1d", 0, 0, 0.5], ["Si", "2g", 0, 0.5, 0.8564]], "relaxed_in": "r²SCAN", "starting_structure": "a calculated one from the Alexandria database"}, "ground_state": {"method": "r²SCAN", "program": "dft", "energy_above_hull_meV_per_atom": 35, "magnetic_order": "none"}, "notes_on_the_results": {"notes": ["The plasma frequency is 4.90 eV in the ab plane and 2.20 along c, with a root mean square of 4.20. On their own k-mesh, these sums have 0.41 states per eV and atom at the Fermi level.", "The resistivity times λ is 11.9 × 10⁻¹⁶ Ω m² in the ab plane and 46.9 along c, with a harmonic mean of 15.9."]}, "run_times": {"this_property": ["r²SCAN single point with band energies (10 atoms, 256 k-points, bands at 56 k-points): 24 s on 4 vCPUs (AMD EPYC).", "r²SCAN single point with band energies, 4 runs (10 atoms, 256 k-points): from 13 s (bands at 135 k-points) to 20 s (bands at 320 k-points) on 16 vCPUs (AMD EPYC), summing to 65 s.", "BoltzTraP2, band interpolation and Boltzmann transport, 3 runs (10 atoms, 5 bands): from 4 s (56 irreducible k-points) to 6 s (315 irreducible k-points) on 4 vCPUs (AMD EPYC), summing to 14 s.", "Together these used 20 vCPU-minutes."]}}